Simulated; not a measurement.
{"formula": "Sr3Rh8B6", "space_group": "Fmmm", "property": "Seebeck coefficient against doping and temperature", "of": {"carriers": "holes"}, "method": {"name": "Boltzmann equation at a constant relaxation time, on r²SCAN's bands with spin–orbit coupling", "program": "The DFT code and BoltzTraP2 26.3.1", "known_error": "In our tests on six undoped semimetals at 300 K, it had the wrong sign in four, and missed the measured coefficients by 9 to 177 μV/K. In later tests with the DFT code on ScAs and WSi₂, whose bands overlap by over 1 eV, it had the right signs, and missed their small coefficients by up to 7 μV/K. Our only test on a doped crystal whose bands overlap by over 0.1 eV in r²SCAN was Cu₃SbSe₄, which is really a semiconductor, and there it missed measured coefficients by up to 340 μV/K. Our checks add no k-points between the lines that a note describes, so a value can occasionally be off by several times what they show, above all where many bands cross near an edge, as in a supercell."}, "notes": ["Each mass is that of one parabolic band with as many holes and the same conductivity or Seebeck coefficient. Those are of the holes alone, and count the undoped crystal's own among them.", "The values without an axis are for grains of all orientations side by side.", "While one sign of carrier conducts, the coefficient depends on how the relaxation time changes with energy, and not on its length. The second set of values has scattering in proportion to the density of states, which in doped crystals missed measurements by more, nearly always falling short, and sometimes had the wrong sign. Among undoped semimetals it had the measured sign in CoSi, NbP, NbAs, TaAs and ScAs, but on r²SCAN's bands not in Fe₂VAl.", "The highest power factor is sought among the dopings of 10¹⁷ to 10²¹ per cm³ that give the coefficient the carriers' own sign, and leave the Fermi level within 0.5 eV of the overlap.", "Doping only moves the Fermi level in the static crystal's bands, which is crude at 10²¹ per cm³. Phonon drag and polarons are left out, and whether the crystal can be so doped or so heated isn't calculated."], "caution": "Some of these results are doubtful; see the notes after them.", "values": {"net_doping_per_cm3": [1e+18, 1e+19, 1e+20, 1e+21], "seebeck_coefficient_microvolt_per_K": {"300 K": [3, 3, 2, -2], "600 K": [3, 3, 2, -3], "900 K": [3, 3, 2, -3]}, "seebeck_coefficient_with_scattering_by_density_of_states_microvolt_per_K": {"300 K": [-3, -3, -4, -10], "600 K": [-11, -11, -11, -17], "900 K": [-15, -15, -16, -20]}, "seebeck_coefficient_by_axis_microvolt_per_K": {"a": {"300 K": [0, 0, -1, -1], "600 K": [-2, -2, -2, -4], "900 K": [-2, -2, -2, -5]}, "b": {"300 K": [4, 4, 3, -1], "600 K": [-1, -1, -1, -6], "900 K": [-5, -5, -5, -10]}, "c": {"300 K": [5, 5, 4, -5], "600 K": [13, 12, 11, 2], "900 K": [17, 17, 16, 7]}}, "conductivity_over_relaxation_time_1e18_per_ohm_m_s": {"300 K": [210, 210, 210, 210], "600 K": [200, 200, 200, 200], "900 K": [200, 200, 200, 200]}, "conductivity_over_relaxation_time_by_axis_1e18_per_ohm_m_s": {"a": {"300 K": [230, 230, 230, 230], "600 K": [230, 230, 230, 230], "900 K": [230, 230, 230, 230]}, "b": {"300 K": [200, 200, 200, 200], "600 K": [200, 200, 200, 190], "900 K": [190, 190, 190, 190]}, "c": {"300 K": [200, 200, 200, 200], "600 K": [180, 180, 180, 190], "900 K": [170, 170, 170, 180]}}, "undoped_seebeck_coefficient_microvolt_per_K": {"300 K": 3, "600 K": 3, "900 K": 3}, "undoped_seebeck_coefficient_with_scattering_by_density_of_states_microvolt_per_K": {"300 K": -3, "600 K": -11, "900 K": -15}, "undoped_seebeck_coefficient_by_axis_microvolt_per_K": {"a": {"300 K": 0, "600 K": -2, "900 K": -2}, "b": {"300 K": 4, "600 K": -1, "900 K": -5}, "c": {"300 K": 5, "600 K": 13, "900 K": 17}}, "undoped_conductivity_over_relaxation_time_1e18_per_ohm_m_s": {"300 K": 210, "600 K": 200, "900 K": 200}, "undoped_conductivity_over_relaxation_time_by_axis_1e18_per_ohm_m_s": {"a": {"300 K": 230, "600 K": 230, "900 K": 230}, "b": {"300 K": 200, "600 K": 200, "900 K": 190}, "c": {"300 K": 200, "600 K": 180, "900 K": 170}}, "undoped_carriers_of_each_sign_per_cm3": {"300 K": 1.8e+21, "600 K": 1.9e+21, "900 K": 2.1e+21}, "fermi_level_below_the_valence_band_top_eV": {"300 K": [0.47, 0.47, 0.48, 0.52], "600 K": [0.47, 0.47, 0.47, 0.52], "900 K": [0.46, 0.46, 0.47, 0.51]}, "conductivity_mass_in_electron_masses": {"300 K": [0.41, 0.42, 0.42, 0.49], "600 K": [0.46, 0.47, 0.47, 0.54], "900 K": [0.53, 0.53, 0.54, 0.61]}, "seebeck_mass_in_electron_masses": {"300 K": [1.1, 1.1, 1.1, 0.8], "600 K": [1.1, 1.1, 1.0, 0.88], "900 K": [0.99, 0.99, 0.98, 0.87]}, "highest_power_factor_over_relaxation_time_1e10_W_per_m_K2_s": {"300 K": null, "600 K": null, "900 K": null}, "doping_at_that_power_factor_per_cm3": {"300 K": null, "600 K": null, "900 K": null}, "seebeck_coefficient_at_that_power_factor_microvolt_per_K": {"300 K": null, "600 K": null, "900 K": null}, "overlap_of_these_bands_eV": 0.78}, "structure": {"cell": {"a": 5.578, "b": 9.961, "c": 17.099}, "sites": [["Sr", "4a", 0, 0, 0], ["Sr", "8i", 0, 0, 0.1833], ["Rh", "8f", 0.25, 0.25, 0.25], ["Rh", "8i", 0, 0, 0.4132], ["Rh", "16j", 0.25, 0.25, 0.0842], ["B", "8h", 0, 0.3358, 0], ["B", "16m", 0, 0.1655, 0.331]], "relaxed_in": "r²SCAN", "starting_structure": "a measured one from the Crystallography Open Database"}, "ground_state": {"method": "r²SCAN", "program": "dft", "energy_above_hull_meV_per_atom": 0, "magnetic_order": "none"}, "notes_on_the_results": {"notes": ["The undoped crystal's own electrons and holes change the coefficient by 10 μV/K or more up to 10²¹ per cm³ at 300 K, up to 10²¹ at 600 K and up to 10²¹ at 900 K, and the second set's often at heavier doping and lower temperature too. Those values, of which some even have their sign reversed, hang on the overlap, and on giving electrons and holes the same relaxation time. r²SCAN can close a real gap.", "The bands have an overlap of 0.78 eV, against an overlap of 0.78 eV without spin–orbit coupling. A narrow gap or an overlap can change much with the method, and these results with it.", "Within 0.3 eV of their top, the valence bands have maxima at a point near k = (0, 1, 0.71) (2 valleys), at a point near k = (0, 0.05, 0.52) (2 valleys, 0.11 eV lower) and at the zone-boundary point k = (0, 1, 0) (one valley, 0.12 eV lower). Here k is in the reciprocal axes of the conventional cell. Valleys with a barrier of under 15 meV between them count as one. Where two bands cross, the interpolation can make the crossing look like a valley.", "The sums count the calculated bands' states within 1.2 eV of the band edges, with BoltzTraP2's limit on the Fermi function's argument (fd._FD_XMAX) set to 60. For the second set, our script finds the mean squared velocity at each energy in bins of 0.005 meV, on up to eight randomly shifted k-meshes.", "BoltzTraP2 interpolated the bands from 1,944 k-points that symmetry leaves distinct, and misses further points in and around the overlap by about 4 meV. The crystal's lattice planes lie up to 8.5 Å apart, so each k-point near a band edge was put on a line of 16 across the zone, at right angles to those planes. As a check, the sums were repeated with lines of half as many, and with a Fourier series that is smoother from one line to the next, and on a coarser mesh of the interpolated bands, each time with other random shifts. That changes the given tables of Seebeck coefficients and conductivities by 3% or less, with a coefficient's size taken as at least 86 μV/K and at most 500. Any that it changes by over 5%, or doesn't give, is null, as is an axis's coefficient wherever its conductivity is. So is any mass or power factor that rests on one, or itself changes by over 10%, or whose best doping isn't settled.", "If the real crystal has a gap, even HSE06 may leave it too narrow or closed, since the structure was relaxed without one, which can move the bonds that set it.", "The undoped values hang on the overlap, and the coefficient above all on the assumption that electrons and holes have the same relaxation time. At 300, 600 and 900 K the two sets disagree even in its sign, so the bands alone don't settle it."]}, "run_times": {"this_property": ["r²SCAN+SOC single point with band energies, 13 runs (17 atoms, 240 k-points): from 46 s (bands at 44 k-points) to 5.0 min (bands at 195 k-points) on 16 vCPUs, summing to 33 min.", "BoltzTraP2, band interpolation and Boltzmann transport, 4 runs (17 atoms, 19 bands): from 65 s to 2.3 min (both of those: 1,944 irreducible k-points) on 4 vCPUs (AMD EPYC), summing to 6.8 min.", "BoltzTraP2, band interpolation and search for valleys (17 atoms, 19 bands, 779 irreducible k-points): 18 s on 4 vCPUs (Intel Xeon).", "Together these used 9.2 vCPU-hours."]}}